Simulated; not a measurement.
{"fragment": "Al(CH3)ClF", "formula": "AlCH3ClF", "face": "IrAl(110)", "about": "Part of a network of reactions for the thermal atomic layer deposition of IrAl on itself. The slab was cut from the crystal at rev-vdW-DF2's lattice (a = 3.006 Å), and is 6.5 Å thick, with its lowest 50% of atoms held and Al and Ir outermost. In rev-vdW-DF2 it had the lowest surface energy, by only 1 to 3%, of 8 endings of 5 low-index faces that aren't polar, each in its smallest cell, at chemical potentials midway between those of the film's equilibria with its two neighbouring solids. In rev-vdW-DF2's tests of this slab with Cl, CO and an adatom, a finer k-mesh than the energies' moved an energy of adsorption by up to 0.04 eV (2.2%), a wider cell (where the site was the same) by 0.02 eV (1.0%), and more held layers by 0.08 eV (4.1%), where the percentages are of those energies' mean size.", "method": "Plane-wave PAW DFT. rev-vdW-DF2 made the structures and vibrations, from starts that learned potentials proposed, and r²SCAN+rVV10, optB88-vdW and RPBE are single points on those structures. optB88-vdW is close kin to rev-vdW-DF2, so their agreement shows little, and RPBE has no dispersion, so it binds large fragments too weakly. A star marks what is adsorbed. Each fragment is alone in its cell on a clean face, where a film that grows is crowded and rough. Energies are electronic, with no zero-point energy unless they say so. The slab is Al32Ir32, with its lowest 32 atoms held, in a cell of 1.02 nm² by 25 Å, with a dipole correction. Its k-mesh is 2×2 shifted for structures and 3×3 for energies, which are extrapolated from a Gaussian smearing of 0.2 eV. Each energy had a search for lower electronic states. rev-vdW-DF2's also tested for a magnet, and the other methods have spin only where it found one. Free molecules and solids were relaxed in rev-vdW-DF2 too, in cells and meshes of their own, and each method has one cutoff for them and the slab. Atoms count as bonded within 1.22 times the sum of their covalent radii plus 0.1 Å, and hollows of different stacking aren't told apart. Wavenumbers are with the slab held still, so by the reduced mass the stretch of a bond to one of its atoms is too low, by up to about half where that atom is much the lighter.", "search": "The learned potential PET-MAD relaxed 112 starts, which were made by docking it at random sites. It then tried 64 changes to the lowest. Another learned potential relaxed 144 more starts. DFT relaxed 5 of the proposed structures.", "known_errors": ["Against 9 binding energies of H, O and small molecules on Ru, Rh and Ir, derived from measurements, the mean absolute error was 0.33 eV (29% of the mean size) in rev-vdW-DF2, 0.49 (43%) in r²SCAN+rVV10, 0.33 (29%) in optB88-vdW and 0.29 (25%) in RPBE. In rev-vdW-DF2, all of them were too strong. RPBE's error is mostly that of NH₃ and two alkanes, which it binds too weakly or not at all. In rev-vdW-DF2, 7 differences between them of over 0.2 eV (0.61 on average) were 25% off, and 100% had the right sign. So rev-vdW-DF2 missed our pass mark (0.2 eV and 25%, with differences under 50% off and 85% right in sign). Trends between faces are barely tested. No measured case had a halogen, a precursor or a large ligand, or was on Mo or a compound.", "In all 26 whole reactions that were checked against tabulated enthalpies (of metal halides, carbonyls and RuO₄), all four methods put the way from the gaseous precursor to the film too far uphill, by a mean 1.6 to 1.9 eV a molecule (47% to 57% of the mean size). Their spread doesn't show this error, and how it's shared among the steps is unknown.", "A random 75 early fragments were searched again, about three times as hard and from another seed. In rev-vdW-DF2 that found a state over 0.1 eV lower (3% of a mean formation energy) in 6 of them, by at most 0.8 eV. The larger ones among them had had about 50 to 65 starts on PET-MAD, where later ones have 112."], "first_starts_that_became_something_else_on_PET-MAD": {"AlF* + CH3* + Cl*": 1, "Al(CH3)F* + Cl*": 1, "AlClF* + CH3*": 1}, "adsorption_energy_eV": {"reaction": "Al(CH3)ClF(g) → Al(CH3)ClF*", "rev-vdW-DF2": -2.07, "r²SCAN+rVV10": -2.35, "optB88-vdW": -2.09, "RPBE": -1.15, "range": "1.20 eV, 63% of their mean size (0.28 eV without RPBE)", "signs": "agree"}, "formation_energy_eV": {"reaction": "Al(solid) + CH4(g) + HCl(g) + HF(g) → Al(CH3)ClF* + 1.5 H2(g)", "rev-vdW-DF2": -3.86, "r²SCAN+rVV10": -4.14, "optB88-vdW": -4.15, "RPBE": -2.81, "range": "1.34 eV, 36% of their mean size (0.29 eV without RPBE)", "signs": "agree"}, "desorption": {"about": "Whole, by detailed balance with an ideal gas, assuming that every collision sticks with no barrier, on 15 sites a nm². It may react sooner. The adsorbate's atoms vibrate harmonically on a rigid slab, with imaginary modes and those under 50 cm⁻¹ raised to that, which understates the entropy of what is loosely bound.", "°C": [200, 300, 400], "rev-vdW-DF2_zero_point_change_on_adsorbing_eV": 0.02, "free_energy_of_adsorption_at_10_Pa_eV": {"rev-vdW-DF2": [-0.68, -0.4, -0.13], "r²SCAN+rVV10": [-0.97, -0.69, -0.41], "optB88-vdW": [-0.7, -0.42, -0.15], "RPBE": [0.23, 0.51, 0.79]}, "log10_rate_constant_per_s": {"rev-vdW-DF2": [-3.3, 0.3, 2.9], "r²SCAN+rVV10": [-6.4, -2.2, 0.7], "optB88-vdW": [-3.6, 0.1, 2.7], "RPBE": [6.4, 8.4, 9.7], "range": [12.8, 10.6, 9.0], "range_without_RPBE": [3.1, 2.5, 2.2]}}, "in_rev-vdW-DF2": {"bonded": "Al to 1 Al and 1 Ir; Cl to 1 Ir; F to 1 Al", "bonds_to_the_slab_Å": {"Al1–Ir(s)": [2.48], "Al1–Al(s)": [2.86], "Cl6–Ir(s)": [2.54], "F7–Al(s)": [1.88]}, "own_bonds_Å": {"Al1–C2": 1.95, "C2–H3": 1.1, "C2–H4": 1.1, "C2–H5": 1.1, "Al1–Cl6": 2.33, "Al1–F7": 1.83}, "bader_charge_e": -0.06, "bader_charges_e": {"Al1": 2.25, "C2": -0.71, "H3": 0.01, "H4": 0.01, "H5": 0.01, "Cl6": -0.67, "F7": -0.95}, "work_function_eV": {"clean": 5.22, "with_it": 5.22}, "d_band_centre_of_the_bonded_atoms_when_clean_eV": -1.69, "largest_move_of_a_slab_atom_Å": 0.28, "wavenumbers_cm-1": "63 73 85 106 114 168 184 206 244 299 349 469 647 657 662 1173 1395 1401 2933 3009 3017", "poses_and_their_eV_above_it_on_the_structures_mesh": [["Al to 1 Al and 1 Ir; Cl to 1 Ir; F to 1 Al", 0.0], ["Al to 2 Al and 2 Ir; C to 1 Ir; F to 1 Al", 0.14], ["Al to 1 Al and 1 Ir; Cl to 1 Ir; F to 1 Al", 0.25], ["Al to 2 Al and 2 Ir; C to 1 Ir; Cl to 1 Al", 0.28]], "structure_Å": "Al1 0.00 0.00 2.18; C2 -0.86 -0.52 3.85; H3 -1.84 -0.04 3.95; H4 -0.25 -0.24 4.73; H5 -1.01 -1.61 3.88; Cl6 0.59 2.25 2.30; F7 1.76 -0.52 2.12; Al(s) 2.05 -0.50 0.26; Ir(s) -0.62 -0.42 -0.18; Ir(s) 1.16 2.00 -0.17"}, "run_times": ["a search for a fragment's poses with the learned potential PET-MAD (71 atoms): 308 s on 16 vCPUs (Intel Xeon).", "relaxations with a learned potential, and not DFT (71 atoms): 20 s on one shared H100.", "rev-vdW-DF2 relaxation of a slab, 6 runs (64 to 71 atoms): 18 to 183 s each on 16 vCPUs (AMD EPYC, Intel Xeon).", "rev-vdW-DF2 single point on a slab, with a search for lower electronic states, 3 runs (64 to 71 atoms): 13 to 187 s each on 16 vCPUs (AMD EPYC).", "r²SCAN+rVV10 single point on a slab, with a search for lower electronic states, 2 runs (64 to 71 atoms): 79 to 98 s each on 16 vCPUs (AMD EPYC).", "optB88-vdW single point on a slab, with a search for lower electronic states, 2 runs (64 to 71 atoms): 30 to 35 s each on 16 vCPUs (AMD EPYC).", "RPBE single point on a slab, with a search for lower electronic states, 2 runs (64 to 71 atoms): 19 to 118 s each on 16 vCPUs (AMD EPYC, Intel Xeon).", "rev-vdW-DF2 force constants of an adsorbate by finite differences in the DFT code, 2 runs (71 atoms): 255 to 688 s each on 16 vCPUs (AMD EPYC, Intel Xeon)."]}